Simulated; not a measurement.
{"formula": "Ba3Eu2MoO9", "space_group": "C2/m", "property": "electric field gradients and quadrupole couplings", "method": {"name": "r²SCAN", "program": "dft", "known_error": "In our tests on 74 crystals, none a known magnet or with a U, 83 quadrupole couplings lay typically 10% from the measured ones, but small ones can be far off, and in four salts with nearly degenerate d orbitals Fe's Mössbauer splittings were mostly 1.6 to 3 times too large."}, "notes": ["The gradients are for atoms at rest. Vzz is the tensor's principal value of largest size. A coupling is the size of eQVzz/h, for the isotope's tabulated quadrupole moment Q (Stone, IAEA, INDC(NDS)-0833, 2021). A site's number counts its element's sites in the structure's order.", "Spin–orbit coupling is left out, which can move the gradients at and beside Eu. In our tests it moved some heavy elements' by next to nothing, and Bi's in Bi₂Se₃ by over half.", "The gradients are those of the magnetic state, whose order, uneven filling of the orbitals or slight distortion can give a site a gradient or an asymmetry that the structure's symmetry forbids. Where it makes a site's atoms differ, the largest is given. An NQR line leaves out the hyperfine field of that order, which would split it.", "The remaining notes are on the crystal's structure and ground state.", "r²SCAN puts Eu's filled 4f levels too high, which narrows the gap of a compound of divalent Eu or closes it, and its volume can be 5% too small. It also binds trivalent Eu too weakly, by about 0.6 eV for each Eu atom beyond its usual error, in our test against measurement.", "Beside the open 4f shell of trivalent Ce, Eu or Yb, the gap in r²SCAN usually opens at the 4f levels, and was 4 to 8 times too narrow in our tests on five oxides.", "r²SCAN can choose the wrong magnetic order, or give one to a crystal that really has none."], "caution": "Some of these results are doubtful; see the notes after them.", "values": {"sites": {"Ba1": {"Vzz_1e21_V_per_m2": -10.8, "asymmetry": 0.54, "isotope": "137Ba", "quadrupole_coupling_size_MHz": 61.4, "highest_NQR_line_MHz": 32.2}, "Ba2": {"Vzz_1e21_V_per_m2": -4.18, "asymmetry": 0.92, "isotope": "137Ba", "quadrupole_coupling_size_MHz": 23.8, "highest_NQR_line_MHz": 13.5}, "Eu": {"Vzz_1e21_V_per_m2": null}, "Mo": {"Vzz_1e21_V_per_m2": -4.54, "asymmetry": 0.13, "isotope": "95Mo", "quadrupole_coupling_size_MHz": 2.41, "highest_NQR_line_MHz": 0.722}, "O1": {"Vzz_1e21_V_per_m2": -4.41, "asymmetry": 0.26, "Vzz_axis": "towards a neighbouring Eu", "isotope": "17O", "quadrupole_coupling_size_MHz": 2.73, "highest_NQR_line_MHz": 0.808}, "O2": {"Vzz_1e21_V_per_m2": -2.17, "asymmetry": 0.54, "Vzz_axis": "towards a neighbouring Eu", "isotope": "17O", "quadrupole_coupling_size_MHz": 1.34, "highest_NQR_line_MHz": 0.384}, "O3": {"Vzz_1e21_V_per_m2": 0.85, "asymmetry": 0.89, "Vzz_axis": "along b", "isotope": "17O", "quadrupole_coupling_size_MHz": 0.525, "highest_NQR_line_MHz": 0.141}, "O4": {"Vzz_1e21_V_per_m2": -0.56, "asymmetry": 0.66, "Vzz_axis": "at 67° to its shortest bond (to Mo)", "isotope": "17O", "quadrupole_coupling_size_MHz": 0.348, "highest_NQR_line_MHz": 0.097}}}, "structure": {"cell": {"a": 10.593, "b": 6.053, "c": 7.473, "beta": 90.05}, "sites": [["Ba", "2a", 0, 0, 0], ["Ba", "4i", 0.3354, 0, 0.314], ["Eu", "4i", 0.331, 0, 0.823], ["Mo", "2c", 0, 0, 0.5], ["O", "2b", 0, 0.5, 0], ["O", "4e", 0.25, 0.25, 0], ["O", "4i", 0.129, 0, 0.6784], ["O", "8j", 0.0914, 0.2268, 0.3714]], "relaxed_in": "r²SCAN", "starting_structure": "a guess, made by putting other elements into another crystal's structure, and relaxing or resizing it with learned potentials"}, "ground_state": {"method": "r²SCAN", "program": "dft", "energy_above_hull_meV_per_atom": 31, "magnetic_order": "ferromagnetic", "kind_of_order_is_decided_in_this_method": false}, "notes_on_the_results": {"notes": ["In 10²¹ V/m², Vzz comes out as −2.74 (asymmetry 0.86) at Eu. That isn't given as a value, since the f shell isn't half full, and this calculation can't be relied on for which of its orbitals are filled.", "By Löwdin's projections, O1's p orbital along the axis of Vzz holds 1.69 electrons, and the two across it 1.63 each on average; O2's p orbital along the axis of Vzz holds 1.64 electrons, and the two across it 1.64 each on average; O3's p orbital along the axis of Vzz holds 1.63 electrons, and the two across it 1.64 each on average. These counts move charge from anions to cations, so they compare only between sites with like neighbours, and to about 0.03 electron. In our tests an imbalance of under 0.2 electron followed the gradient poorly.", "Where the asymmetry is near 1, Vzz's sign and axis say little.", "The remaining notes are on the crystal's structure and ground state.", "The crystal's relaxation began in space group P-3m1 with 15 atoms in the primitive cell, and didn't keep that symmetry.", "Another structure of this formula, one built by analogy with a form of Ba₃Er₂MoO₉, in space group C2/c, lies 19 meV per atom below the crystal.", "Its Eu has a moment of about 6 μB, which marks it as trivalent, or nearly so. The real trivalent ion has no moment in its ground state, since its orbital moment, which is left out here, cancels its spin. r²SCAN also puts its one empty majority-spin 4f level at or just above the Fermi level, which closes any real gap or makes it far too narrow.", "The magnetic order is undecided, since the lowest states are too close to rank with confidence."]}, "run_times": {"this_property": ["r²SCAN single point with electric field gradients, 2 runs (30 atoms, spin-polarised): 3.0 min (135 k-points) and 3.8 min (240 k-points) on 16 vCPUs (Intel Xeon).", "r²SCAN single point (30 atoms, 192 k-points, spin-polarised): 3.9 min on 16 vCPUs (Intel Xeon).", "Together these used 2.8 vCPU-hours."]}}